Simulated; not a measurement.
{"formula": "Ba3Ca4Sn4", "space_group": "Immm", "property": "effective masses", "method": {"name": "r²SCAN without spin–orbit coupling or phonons, as the bare bands' conductivity masses, averaged over each edge's carriers at 300 K", "program": "The DFT code and BoltzTraP2 26.3.1", "known_error": "In our tests against HSE06 with spin–orbit coupling, r²SCAN's mean masses were 8% off for the electrons of 12 semiconductors and 13% off for the holes of nine, which were mostly too light."}, "notes": ["A carrier's mass is the harmonic mean over directions.", "The distance to the next band is the least at one k-point, among the states within 0.1 eV of the edge.", "Spin–orbit coupling on its heavy atoms can change the masses markedly.", "Values are capped at 50 mₑ. A heavier mass is only rough, and the interpolation's noise can make it far too light.", "Coordinates of k are in the reciprocal axes of the conventional cell."], "caution": "The crystal's structure or ground state is in some doubt; see the notes after the results.", "values": {"electron_mass_mₑ": 0.38, "electron_masses_by_direction_mₑ": {"along a": 0.28, "along b": 0.31, "along c": 0.94}, "electron_density_of_states_mass_mₑ": 0.57, "effective_density_of_conduction_states_at_300_K_per_cm3": 1.1e+19, "conduction_bottom_at": "zone-boundary point k = (0, 0, 1)", "distance_to_the_next_conduction_band_eV": 0.56, "hole_mass_mₑ": 0.83, "hole_masses_by_direction_mₑ": {"along a": 0.39, "along b": 0.96, "along c": "over 50"}, "hole_density_of_states_mass_mₑ": 1.9, "effective_density_of_valence_states_at_300_K_per_cm3": 6.8e+19, "valence_top_at": "zone-boundary point k = (0, 0.5, 0.5)", "distance_to_the_next_valence_band_eV": 0.03}, "structure": {"cell": {"a": 5.335, "b": 8.456, "c": 17.888}, "sites": [["Ba", "2a", 0, 0, 0], ["Ba", "4j", 0.5, 0, 0.3899], ["Ca", "8l", 0, 0.2907, 0.326], ["Sn", "4h", 0, 0.1799, 0.5], ["Sn", "4i", 0, 0, 0.2109]], "relaxed_in": "r²SCAN", "starting_structure": "a calculated one from the Alexandria database"}, "ground_state": {"method": "r²SCAN", "program": "dft", "energy_above_hull_meV_per_atom": 12, "magnetic_order": "none"}, "notes_on_the_results": {"notes": ["Holes, whose edge lies at the zone-boundary point k = (0, 0.5, 0.5): 0.39 mₑ along a, 0.96 along b and 54 along c, with a harmonic mean of 0.83. Their density-of-states mass, with all bands and valleys, is 1.95 mₑ. At the edge's own wavevector, the next band lies 0.12 eV lower. Among the states within 0.1 eV of the edge, that vertical distance falls to about 0.03 eV.", "The remaining notes are on the crystal's structure and ground state.", "In r²SCAN, a gap as narrow as this crystal's is often half the real one, or less."]}, "run_times": {"this_property": ["r²SCAN single point with band energies, 2 runs (11 atoms, 60 k-points): 15 s (bands at 1 k-point) and 22 s (bands at 30 k-points) on 4 vCPUs (AMD EPYC).", "r²SCAN single point with band energies, 5 runs (11 atoms, 60 k-points): from 17 s (bands at 149 k-points) to 26 s (bands at 320 k-points) on 16 vCPUs (AMD EPYC), summing to 1.7 min.", "BoltzTraP2, band interpolation and Boltzmann transport (11 atoms, 4 bands, 667 irreducible k-points): 12 s on 4 vCPUs (AMD EPYC).", "Together these used 30 vCPU-minutes."]}}